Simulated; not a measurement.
{"material": "amorphous Lu₀.₉Si₀.₁O₁.₅₅ on 4H-SiC", "family": "amorphous insulators on GaN and silicon carbide", "design": {"channel": "4H-SiC", "host": "Lu", "guest": "Si", "share": 0.1, "nitrogen": 0}, "what": "band alignment of amorphous Lu₀.₉Si₀.₁O₁.₅₅ on 4H-SiC(0001)", "method": "The line-up is the mean of 10 stacks in r²SCAN, and the insulator's edges are the median of 6 vibrating cells in dielectric-dependent PBE0. All were quenched with the learned potential PET-MAD. The channel's edges are HSE06's, with spin–orbit coupling. The code is our DFT code, but for the channel's lattice and spin–orbit shift and the permittivity, which are VASP's. The interfaces are abrupt, with no interlayer. A stack has a gap if r²SCAN gives it over 0.3 eV at its one k-point. The others are averaged in, and the barriers are unsound if they are the majority. The optical permittivity is from r²SCAN in VASP.", "check_against_measurements": {"summary": "Barriers for holes were compared with 18 photoemission values from three groups, mostly of simple oxides on GaN. A change of insulator within one group's values was 0.63 eV off, against 1.03 eV for predicting no change, but among the metal oxides alone it was hardly better than predicting no change. Barriers for electrons failed the same check (1.6 eV off, no better than no change), and oxynitrides, the interface's own dipole and the other properties are unchecked.", "properties": {"barrier for holes": {"bar": "missed, with an error in a change of 0.63 eV, where 0.5 was allowed and predicting no change gives 1.03", "least_change_taken_as_resolved": "0.65 eV"}}, "failed": {"barrier for electrons": "an error in a change of 1.63 eV, against a bar of 0.50 and 1.60 for predicting no change"}}, "known_limit": "Against 12 measured cases on GaN and SiC, ten of this method's conduction edges were within about 0.8 eV, as often high as low. MgO's was about 3 eV too low, and that of an oxide of Al and Ti 1.5 eV too high. So a change in the barrier for electrons between insulators was no better than predicting none.", "caveats": ["By our own rule, a cell is partly crystallised if its cations' strongest Bragg peak is over half a perfect crystal's. Glassy ones have 0.15 to 0.4 of it, and some lie between.", "The hybrid's gaps of these glasses can miss those of real films by about 2 eV either way. Silica's is 9.9 eV against a measured 8.9 (Afanas'ev and Stesmans, 2000), and MgO's barriers on GaN are 2.3 eV for holes and 0.1 for electrons, against a measured 1.2 and 2.8 (Supardan and colleagues, 2019)."], "percent_of_stacks_with_a_gap": 100.0, "channel_gap_ev": 3.137, "values": {"electron_barrier_ev": 0.526, "hole_barrier_ev": 2.215, "insulator_gap_ev": 5.878, "density_g_cm3": 8.596, "optical_permittivity": 3.506}, "standard_errors_of_sampling": {"electron_barrier_ev": 0.17, "hole_barrier_ev": 0.163, "insulator_gap_ev": 0.055, "density_g_cm3": 0.047, "optical_permittivity": 0.02}, "partly_crystallised_but_counted_with_the_rest": {"stacks": "2 of 10", "cells_of_the_glass": "0 of 6"}, "definitions": "The barrier for holes is the channel's valence edge less the insulator's, and that for electrons is the insulator's conduction edge less the channel's. By our own rule, the glass's valence edge passes over one filled level for every 20 anions, which in oxides usually puts it 0.2 to 0.7 eV under the highest, and with nitrogen can put it further. Its conduction edge passes over up to as many empty levels that are spread over fewer than ten atoms.", "run_times": ["r²SCAN and HSE06 on the channel's crystal in our DFT code (8 atoms): 8 s on 16 vCPUs (Intel Xeon).", "melt, quench and vibrations of the glass with PET-MAD, 6 runs (102 atoms): 2,100 to 2,197 s each on 4 vCPUs (AMD EPYC).", "r²SCAN relaxation of the glass in our DFT code, 6 runs (102 atoms): 210 to 1,377 s each on 16 vCPUs (AMD EPYC, Intel Xeon).", "levels of the glass in our DFT code, once with HSE06 and twice with dielectric-dependent PBE0, 6 runs (102 atoms): 785 to 1,165 s each on 16 vCPUs (AMD EPYC, Intel Xeon).", "melt and quench of the insulator on the channel with PET-MAD, 10 runs (277 atoms): 814 to 1,359 s each on 16 vCPUs (AMD EPYC, Intel Xeon).", "r²SCAN relaxation of the stack in our DFT code, 10 runs (373 atoms): 285 to 1,320 s each on 16 vCPUs (Intel Xeon)."]}